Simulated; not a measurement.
{"formula": "CdGeAs2", "space_group": "I-42d", "property": "phonon spectrum", "method": {"name": "harmonic phonons by finite displacements in r²SCAN+rVV10", "program": "The DFT code for the forces and phonopy 4.13 for the interpolation, with our own scripts for the force constants and sums", "known_error": "In our tests of r²SCAN on insulators without moments, the highest optical frequency at Γ, without any longitudinal shift, was typically 1.3% from the measured one (91 crystals) and the entropy at 298 K 1.2% (62), with nine in ten within about 6 and 4%, but one soft polar mode was 30% too low."}, "notes": ["The force constants are from frozen waves at 4 distinct wavevectors, on a superlattice that is at least 11 Å across.", "The band gap in r²SCAN+rVV10 is too small for Born charges, so the LO–TO splitting is left out near Γ, and the top of each band of modes may be too low. So may the highest frequency, and any gap between the bands may be too wide or not be real.", "The sums over the modes are given whether or not the crystal survives to each temperature, and leave out anharmonicity and thermal expansion.", "An instability between the calculated wavevectors could be missed, as could a weak one to a uniform strain.", "The Debye temperature is that of a Debye spectrum with the same mean frequency, and can lie far from the usual one, which rests on the sound waves.", "The dispersion's lines are in the reciprocal axes of the conventional cell, and run from Γ up to the wave that doubles the primitive cell. A point with * is interpolated, which is least sure for the lowest branches, and can make a real mode imaginary. Without the LO–TO splitting, its longitudinal modes may be too low at ζ = 0, and any interpolated point is less sure.", "Wavevectors q are in the reciprocal axes of the conventional cell."], "caution": "Some of these results are doubtful; see the notes after them.", "values": {"has_imaginary_modes": false, "highest_frequency_cm-1": 273, "optical_frequencies_at_gamma_cm-1": [44, 44, 70, 72, 93, 93, 157, 157, 185, 191, 193, 198, 198, 202, 206, 253, 254, 254, 266, 266, 266], "frequencies_at_zone_boundary_cm-1": {"q = (0, 0, 1)": [39, 39, 53, 53, 56, 56, 70, 70, 118, 118, 170, 170, 196, 196, 200, 200, 211, 211, 262, 262, 264, 264, 269, 269], "q = (1/2, 1/2, 0)": [41, 41, 46, 46, 56, 56, 84, 84, 134, 134, 169, 169, 189, 189, 198, 198, 213, 213, 257, 257, 262, 262, 268, 268], "q = (1/2, 0, 1/2)": [45, 47, 53, 62, 67, 77, 86, 88, 116, 122, 153, 154, 178, 188, 200, 207, 210, 215, 249, 254, 262, 264, 271, 273]}, "dispersion_cm-1": {"(ζ, 0, 0)": {"ζ = 0": [0, 0, 0, 44, 44, 70, 72, 93, 93, 157, 157, 185, 191, 193, 198, 198, 202, 206, 253, 254, 254, 266, 266, 266], "ζ = 1/4*": [32, 35, 49, 49, 56, 70, 73, 91, 93, 148, 152, 180, 180, 196, 197, 202, 206, 207, 251, 254, 257, 263, 269, 270], "ζ = 1/2*": [45, 51, 52, 57, 74, 75, 82, 87, 109, 134, 144, 161, 174, 189, 200, 207, 210, 216, 251, 252, 263, 265, 270, 272], "ζ = 3/4*": [44, 48, 55, 56, 63, 64, 74, 79, 121, 125, 153, 164, 183, 191, 200, 205, 213, 216, 257, 257, 265, 266, 267, 272], "ζ = 1": [39, 39, 53, 53, 56, 56, 70, 70, 118, 118, 170, 170, 196, 196, 200, 200, 211, 211, 262, 262, 264, 264, 269, 269]}, "(ζ, ζ, 0)": {"ζ = 0": [0, 0, 0, 44, 44, 70, 72, 93, 93, 157, 157, 185, 191, 193, 198, 198, 202, 206, 253, 254, 254, 266, 266, 266], "ζ = 1/8*": [23, 24, 40, 45, 49, 70, 72, 91, 93, 152, 155, 184, 188, 191, 198, 202, 204, 205, 252, 254, 256, 263, 267, 269], "ζ = 1/4*": [40, 42, 45, 49, 66, 72, 79, 85, 92, 146, 155, 180, 180, 191, 201, 204, 204, 209, 252, 254, 258, 263, 269, 270], "ζ = 3/8*": [42, 44, 49, 50, 60, 62, 77, 89, 112, 145, 162, 173, 181, 193, 199, 202, 208, 213, 255, 255, 259, 265, 268, 269], "ζ = 1/2": [41, 41, 46, 46, 56, 56, 84, 84, 134, 134, 169, 169, 189, 189, 198, 198, 213, 213, 257, 257, 262, 262, 268, 268]}, "(0, 0, ζ)": {"ζ = 0": [0, 0, 0, 44, 44, 70, 72, 93, 93, 157, 157, 185, 191, 193, 198, 198, 202, 206, 253, 254, 254, 266, 266, 266], "ζ = 1/4*": [13, 13, 28, 45, 45, 70, 70, 89, 89, 160, 160, 182, 187, 193, 198, 198, 202, 212, 254, 255, 255, 266, 267, 267], "ζ = 1/2*": [26, 26, 47, 47, 52, 64, 73, 82, 82, 164, 165, 165, 191, 197, 197, 197, 204, 216, 257, 258, 258, 266, 267, 267], "ζ = 3/4*": [36, 36, 50, 50, 56, 58, 75, 75, 93, 143, 169, 169, 196, 196, 196, 201, 206, 216, 261, 261, 261, 265, 268, 268], "ζ = 1": [39, 39, 53, 53, 56, 56, 70, 70, 118, 118, 170, 170, 196, 196, 200, 200, 211, 211, 262, 262, 264, 264, 269, 269]}}, "density_of_states": {"bin_width_cm-1": 20, "percent_of_modes": [0, 2, 16, 10, 7, 2, 3, 7, 4, 12, 12, 0, 9, 16]}, "mean_frequency_cm-1": 159, "mean_frequency_by_element_cm-1": {"Cd": 101, "Ge": 187, "As": 175}, "debye_temperature_of_the_mean_frequency_K": 306, "widest_gap_cm-1": 30, "branch_groups": [{"branches": 18, "range_cm-1": [0, 219], "kinetic_energy_percent": {"As": 51, "Cd": 33, "Ge": 16}}, {"branches": 6, "range_cm-1": [249, 273], "kinetic_energy_percent": {"Ge": 52, "As": 48}}], "zero_point_energy_meV_per_atom": 29.6, "vibrational_free_energy_meV_per_atom": {"50 K": 29, "100 K": 23, "200 K": 1, "298 K": -32, "600 K": -176, "1000 K": -426}, "vibrational_entropy_J_per_K_mol_atoms": {"50 K": 5.7, "100 K": 14.2, "200 K": 27.6, "298 K": 36.7, "600 K": 53.6, "1000 K": 66.2}, "isochoric_heat_capacity_J_per_K_mol_atoms": {"50 K": 8.6, "100 K": 16.1, "200 K": 21.9, "298 K": 23.5, "600 K": 24.6, "1000 K": 24.8}, "isochoric_specific_heat_at_298_K_J_per_g_K": 0.281, "mean_on_site_force_constant_N_per_m": {"Cd": 93, "Ge": 180, "As": 159}, "rms_displacement_along_one_axis_at_298_K_Å": {"Cd": 0.129, "Ge": 0.097, "As": 0.103}, "rms_displacement_along_one_axis_at_0_K_Å": {"Cd": 0.046, "Ge": 0.042, "As": 0.043}, "rms_displacement_by_axis_at_298_K_Å": {"Cd": {"c": 0.134, "perpendicular to c": 0.127}, "Ge": {"c": 0.094, "perpendicular to c": 0.098}, "As": {"c": 0.107, "perpendicular to c": 0.1}}}, "measured": ["The measured highest Raman-active phonon that isn't an LO mode is 274 cm⁻¹, at room temperature, by Raman scattering, on a slice of an ingot (Romcevic et al., Physica B: Condensed Matter, 2024).", "A measured frequency includes anharmonicity, which a harmonic one leaves out, and a mode that the measurement doesn't see can lie higher.", "Measured: Debye temperature 240.9 K (chalcopyrite, calorimetric, extrapolated to 0 K).", "Measured: Debye temperature 241 K (chalcopyrite, calorimetric, 0 K value, low-temperature specific heat).", "Measured: heat capacity 96 J/(mol K).", "Measured: highest zone-centre phonon 273.7 cm⁻¹ (room-temperature micro-Raman).", "Measured: standard entropy 164.1 J/(mol K), or 41.02 J/(K·mol of atoms).", "Measured: standard entropy 164.1 J/(mol K)."], "structure": {"cell": {"a": 5.957, "c": 11.236}, "sites": [["Cd", "4a", 0, 0, 0], ["Ge", "4b", 0, 0, 0.5], ["As", "8d", 0.2784, 0.25, 0.125]], "relaxed_in": "r²SCAN+rVV10", "starting_structure": "a calculated one from the Materials Project"}, "ground_state": {"method": "r²SCAN+rVV10", "program": "dft", "energy_above_hull_meV_per_atom": 0, "magnetic_order": "none"}, "notes_on_the_results": {"notes": ["With so small a gap the electrons are smeared by 0.15 eV, as a metal's are, which can put some of them across it.", "The zone's boundary is listed only where a wave doubles the cell. The softest mode there has 68% of its kinetic energy on Cd and 32% on As, and moves the atoms mostly perpendicular to c. Cd moves furthest.", "The remaining notes are on the crystal's structure and ground state.", "In r²SCAN+rVV10, a gap as narrow as this crystal's is often half the real one, or less."]}, "run_times": {"this_property": ["r²SCAN+rVV10 single point (8 atoms, 576 k-points): 33 s on 4 vCPUs (AMD EPYC).", "r²SCAN+rVV10 single point, 31 runs: from 25 s (8 atoms, 576 k-points) to 71 s (16 atoms, 288 k-points) on 16 vCPUs, summing to 27 min.", "phonopy, phonon spectrum and thermal properties from given force constants (8 atoms): 1 s on 4 vCPUs (Intel Xeon).", "phonopy, phonon density of states from given force constants (8 atoms): 1 s on 4 vCPUs (Intel Xeon).", "phonopy, phonon dispersion from given force constants (8 atoms): 2 s on 4 vCPUs (Intel Xeon).", "Together these used 7.2 vCPU-hours."]}}